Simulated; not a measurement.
{"formula": "Hf4Co3Al16", "space_group": "P4/mmm", "property": "electric field gradients and quadrupole couplings", "method": {"name": "r²SCAN", "program": "dft", "known_error": "In our tests on 74 crystals, 83 quadrupole couplings of various elements lay typically 10% from the measured ones, and within 25% four times in five, though small ones can be far off."}, "notes": ["The gradients are for atoms at rest. Vzz is the tensor's principal value of largest size. A coupling is the size of eQVzz/h, for the isotope's tabulated quadrupole moment Q (Stone, IAEA, INDC(NDS)-0833, 2021). A site's number counts its element's sites in the structure's order.", "Spin–orbit coupling is left out, which can move the gradients at and beside Hf. In our tests it moved some heavy elements' by next to nothing, and Bi's in Bi₂Se₃ by over half.", "The remaining notes are on the crystal's structure and ground state.", "r²SCAN puts the magnetic metals Cr, Fe and Co too low in energy beside many of their compounds, so one that has been made can seem unstable, most of all where that element is among its competing phases."], "caution": "Some of these results are doubtful; see the notes after them.", "structure": {"cell": {"a": 5.827, "c": 10.742}, "sites": [["Hf", "4i", 0, 0.5, 0.1914], ["Co", "1a", 0, 0, 0], ["Co", "2e", 0, 0.5, 0.5], ["Al", "2g", 0, 0, 0.2136], ["Al", "2h", 0.5, 0.5, 0.195], ["Al", "4j", 0.2758, 0.2758, 0], ["Al", "8r", 0.2534, 0.2534, 0.3802]], "relaxed_in": "r²SCAN", "starting_structure": "a calculated one from the Alexandria database"}, "values": {"sites": {"Hf": {"Vzz_1e21_V_per_m2": 8.25, "asymmetry": 0.12, "isotope": "177Hf", "quadrupole_coupling_size_MHz": 672, "highest_NQR_line_MHz": 144}, "Co1": {"Vzz_1e21_V_per_m2": 0.52, "asymmetry": 0.0, "isotope": "59Co", "quadrupole_coupling_size_MHz": 5.25, "highest_NQR_line_MHz": 1.13}, "Co2": {"Vzz_1e21_V_per_m2": 1.74, "asymmetry": 0.19, "isotope": "59Co", "quadrupole_coupling_size_MHz": 17.7, "highest_NQR_line_MHz": 3.77}, "Al1": {"Vzz_1e21_V_per_m2": -0.5, "asymmetry": 0.0, "Vzz_axis": "along c (towards a neighbouring Co)", "isotope": "27Al", "quadrupole_coupling_size_MHz": 1.76, "highest_NQR_line_MHz": 0.528}, "Al2": {"Vzz_1e21_V_per_m2": 1.55, "asymmetry": 0.0, "Vzz_axis": "along c", "isotope": "27Al", "quadrupole_coupling_size_MHz": 5.51, "highest_NQR_line_MHz": 1.65}, "Al3": {"Vzz_1e21_V_per_m2": 0.83, "asymmetry": 0.03, "Vzz_axis": "along c", "isotope": "27Al", "quadrupole_coupling_size_MHz": 2.94, "highest_NQR_line_MHz": 0.881}, "Al4": {"Vzz_1e21_V_per_m2": 3.8, "asymmetry": 0.38, "Vzz_axis": "at 87° to its shortest bond (to Co)", "isotope": "27Al", "quadrupole_coupling_size_MHz": 13.5, "highest_NQR_line_MHz": 3.94}}}, "ground_state": {"method": "r²SCAN", "program": "dft", "energy_above_hull_meV_per_atom": 64, "magnetic_order": "none"}, "notes_on_the_results": {"notes": ["By Löwdin's projections, Al2's p orbital along the axis of Vzz holds 0.68 electrons, and the two across it 0.79 each on average; Al3's p orbital along the axis of Vzz holds 0.74 electrons, and the two across it 0.75 each on average; Al4's p orbital along the axis of Vzz holds 0.60 electrons, and the two across it 0.81 each on average. These counts move charge from anions to cations, so they compare only between sites with like neighbours, and to about 0.03 electron. In our tests such counts followed large changes of a gradient, but not always those of about 10%.", "At Hf, Co1 and Co2, a coarser mesh of k-points may change the gradient by up to a quarter, or by 0.04 × 10²¹ V/m² where it is small."]}, "run_times": {"this_property": ["r²SCAN single point with electric field gradients, 2 runs (23 atoms): 10 s (294 k-points) and 32 s (512 k-points) on 16 vCPUs.", "r²SCAN single point (23 atoms, 294 k-points): 28 s on 16 vCPUs (AMD EPYC).", "Together these used 19 vCPU-minutes."]}}